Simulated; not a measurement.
{"formula": "K2ZnP2O7", "space_group": "P4_2/mnm", "property": "refractive index and optical absorption", "method": {"name": "r²SCAN by independent particles, moved to HSE06's gap, without excitons, local fields, phonons or spin–orbit coupling", "program": "dft", "known_error": "In our tests on 54 crystals with direct gaps over 1.2 eV, it missed the refractive index measured below the gap by 3% on average, while Abbe numbers were about a quarter too high, and absorption near the edge was often only half the measured."}, "notes": ["The onsets share the error of HSE06's gap. In our tests on 19 crystals other than halides to which it gave over 6 eV, HSE06 missed the measured gap, mostly an edge of absorption, by 0.65 eV on average, and was usually too narrow.", "The remaining notes are on the crystal's structure and ground state.", "The gap in r²SCAN is typically 20 to 30% too narrow, by our tests."], "structure": {"cell": {"a": 7.861, "c": 11.32}, "sites": [["K", "4f", 0.1493, 0.1493, 0], ["K", "4g", 0.3154, 0.6846, 0], ["Zn", "4d", 0, 0.5, 0.25], ["P", "8j", 0.3629, 0.3629, 0.217], ["O", "4e", 0, 0, 0.3337], ["O", "8j", 0.3638, 0.3638, 0.349], ["O", "16k", 0.0789, 0.6963, 0.3413]], "relaxed_in": "r²SCAN", "starting_structure": "a measured one from the Crystallography Open Database"}, "values": {"refractive_index_at_long_wavelengths": 1.55, "electronic_permittivity": 2.41, "refractive_index_at_589_nm": 1.56, "refractive_index_at_589_nm_by_polarisation": {"across c": 1.56, "along c": 1.57}, "birefringence_at_long_wavelengths": 0.009, "birefringence_at_589_nm": 0.009, "abbe_number": 79, "onset_of_direct_absorption_at_1_per_μm_eV": 6.94, "onset_above_band_gap_eV": 0.68, "onset_of_direct_absorption_at_10_per_μm_eV": 7.91, "direct_absorption_at_589_nm_per_μm": 0, "efficiency_of_an_ideal_solar_cell_0.5_μm_thick_by_direct_absorption_percent": 0.0}, "ground_state": {"method": "r²SCAN", "program": "dft", "energy_above_hull_meV_per_atom": 0, "magnetic_order": "none"}, "notes_on_the_results": {"notes": ["Every transition is moved up by 1.26 eV, which makes the least direct gap 6.26 eV, as in HSE06. That is also its band gap.", "The transition across r²SCAN's least direct gap, at Γ, is forbidden or nearly so: its Kane energy 2|p|²/m is under 0.01 eV. The first transition at that point whose mean Kane energy is 1 eV or more lies 1.37 eV higher.", "Direct absorption that is under 1 per μm, but can still matter in a thick piece, begins at the least direct gap of 6.26 eV.", "Some polarisation reaches 1 per μm at 6.89 eV, and at 7.03 eV all of them do, a spread of 0.14 eV. By axis, it is first reached at 7.03 eV across c and 6.89 eV along c.", "Up to 13 eV, the mean ε₂, smoothed by 0.1 eV, has a peak of 2.3 at 11.2 eV."]}, "run_times": {"this_property": ["HSE06 single point with band energies (48 atoms, 8 k-points, bands at 3 k-points): 41 s on 16 vCPUs (AMD EPYC).", "r²SCAN single point with independent-particle optics (48 atoms, 36 k-points, 18-point k-mesh for the optics, 311 bands, k·p interpolation between the k-points): 38 s on 16 vCPUs (AMD EPYC).", "r²SCAN single point with independent-particle optics (48 atoms, 36 k-points, 1 k-point for the optics, 92 empty bands): 32 s on 16 vCPUs (AMD EPYC).", "Together these used 30 vCPU-minutes."]}}